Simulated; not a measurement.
{"material": "amorphous Zr₀.₇Si₀.₃O₂ on monolayer WSe₂", "family": "amorphous insulators on monolayer channels", "design": {"channel": "WSe2", "host": "Zr", "guest": "Si", "share": 0.3, "nitrogen": 0}, "what": "one cell of amorphous Zr₀.₇Si₀.₃O₂", "formula": "Zr24O68Si10", "method": "Quenched from the melt with the learned potential PET-MAD, which also gave the vibrations, and relaxed with its cell in r²SCAN (our DFT code). The gap with vibrations is from one snapshot, so its difference from the gap at rest is noisy. A gap is at Γ. It passes over one filled level for every 20 anions, and up to as many empty ones that are spread over fewer than ten atoms. The optical permittivity is from r²SCAN in VASP.", "check_against_measurements": {"summary": "This method failed its check, against 20 barriers for holes by photoemission on MoS₂ and WS₂ of one or more layers. A change of insulator was 1.31 eV off (root mean square), where 0.5 was allowed and predicting no change gives 1.28. The values were 1.0 eV off, and the worst, one each of TiO₂ and ZnO, 2.5 eV. Three changes of channel on silica were 0.95 eV off, against 0.57. Six conduction edges by internal photoemission were from 0.4 eV too low to 1.4 eV too high. These figures are from before hydrogen was tethered to the anions in the melt. The channel's gap, which the barrier for electrons subtracts, is unchecked, as are the density, the permittivity and the bonds.", "properties": {}}, "caveats": ["By our own rule, a cell is partly crystallised if its cations' strongest Bragg peak is over half a perfect crystal's. Glassy ones have 0.15 to 0.4 of it, and some lie between.", "The hybrid's gaps of these glasses can miss those of real films by about 2 eV either way. Silica's is 9.9 eV against a measured 8.9 (Afanas'ev and Stesmans, 2000)."], "quench_ps": 13.8, "partly_crystallised": false, "density_g_cm3": 4.229, "optical_permittivity_zz": 3.633, "gap_ev": {"r2scan": 4.364, "hse06": 5.459, "dielectric_dependent_pbe0": 6.47, "dielectric_dependent_pbe0_with_vibrations": 6.231}, "cations": {"Si": {"anions_around": 4.0, "median_bond_angstrom": 1.628}, "Zr": {"anions_around": 6.25, "median_bond_angstrom": 2.132}}, "largest_force_left_ev_angstrom": 0.035, "structure_from_learned_potential": {"lattice_angstrom": [[11.157, 0.0, 0.0], [0.0, 11.157, 0.0], [0.0, 0.0, 11.157]], "sites_fractional": [["Si", 0.5075, 0.3761, 0.9902], ["O", 0.4594, 0.044, 0.0102], ["Zr", 0.8566, 0.6872, 0.072], ["O", 0.3705, 0.7329, 0.6699], ["Zr", 0.6618, 0.1891, 0.2053], ["O", 0.2517, 0.6168, 0.1138], ["O", 0.9117, 0.948, 0.2441], ["Zr", 0.995, 0.8165, 0.3692], ["O", 0.0414, 0.9137, 0.5405], ["O", 0.1331, 0.7083, 0.4699], ["O", 0.1784, 0.1452, 0.8286], ["Zr", 0.1821, 0.788, 0.6136], ["O", 0.1371, 0.9388, 0.3179], ["O", 0.4142, 0.1014, 0.7373], ["O", 0.5404, 0.2706, 0.0887], ["Zr", 0.4552, 0.9342, 0.6493], ["Zr", 0.3265, 0.0448, 0.8872], ["Zr", 0.0419, 0.0797, 0.2478], ["Si", 0.1545, 0.224, 0.7098], ["Si", 0.1287, 0.6074, 0.1882], ["O", 0.9152, 0.6613, 0.481], ["O", 0.627, 0.7383, 0.3285], ["O", 0.63, 0.0213, 0.657], ["O", 0.6711, 0.0713, 0.3693], ["O", 0.0845, 0.7318, 0.2395], ["O", 0.339, 0.3697, 0.4333], ["O", 0.429, 0.4919, 0.027], ["O", 0.6624, 0.2508, 0.7676], ["O", 0.2118, 0.5187, 0.5832], ["Si", 0.6671, 0.5499, 0.8683], ["O", 0.4607, 0.6058, 0.2278], ["Zr", 0.7739, 0.5891, 0.3589], ["Zr", 0.3624, 0.7388, 0.8551], ["Si", 0.5543, 0.1312, 0.4325], ["O", 0.8522, 0.73, 0.2593], ["O", 0.0848, 0.1384, 0.6187], ["O", 0.3273, 0.3305, 0.1765], ["Si", 0.4882, 0.6928, 0.3408], ["Si", 0.9924, 0.0528, 0.5467], ["O", 0.456, 0.038, 0.4802], ["Zr", 0.8615, 0.6275, 0.6641], ["O", 0.9772, 0.1096, 0.4145], ["O", 0.2775, 0.2825, 0.6457], ["Zr", 0.5388, 0.6298, 0.6201], ["O", 0.5478, 0.6132, 0.8059], ["O", 0.9134, 0.199, 0.8301], ["O", 0.2002, 0.661, 0.8652], ["O", 0.2612, 0.8898, 0.8289], ["Zr", 0.7373, 0.8933, 0.5871], ["Zr", 0.2025, 0.3274, 0.2921], ["O", 0.389, 0.795, 0.3587], ["O", 0.5697, 0.8106, 0.576], ["O", 0.4374, 0.7288, 0.0232], ["O", 0.0169, 0.5574, 0.1089], ["O", 0.8645, 0.0444, 0.6225], ["Zr", 0.0513, 0.5275, 0.4734], ["O", 0.4777, 0.5924, 0.4499], ["O", 0.7584, 0.4974, 0.7641], ["O", 0.8156, 0.2575, 0.1947], ["Zr", 0.7672, 0.1109, 0.7712], ["Zr", 0.313, 0.9582, 0.3689], ["O", 0.7432, 0.6462, 0.9402], ["O", 0.6608, 0.4454, 0.3517], ["O", 0.5133, 0.2264, 0.3236], ["O", 0.1223, 0.3451, 0.4709], ["O", 0.0903, 0.3407, 0.7638], ["O", 0.0374, 0.7334, 0.7173], ["O", 0.6665, 0.0265, 0.1395], ["Zr", 0.9125, 0.4086, 0.167], ["O", 0.9711, 0.5622, 0.8373], ["Si", 0.3952, 0.6113, 0.1007], ["Si", 0.0555, 0.6812, 0.8565], ["O", 0.2869, 0.9269, 0.5607], ["Zr", 0.3756, 0.1563, 0.1524], ["O", 0.948, 0.4698, 0.618], ["Zr", 0.0607, 0.2033, 0.9797], ["O", 0.7923, 0.7864, 0.7095], ["O", 0.4229, 0.0098, 0.2423], ["O", 0.9198, 0.4713, 0.3453], ["Zr", 0.7394, 0.895, 0.2609], ["O", 0.4382, 0.3117, 0.8794], ["O", 0.6348, 0.4328, 0.9478], ["Zr", 0.4972, 0.2696, 0.7146], ["O", 0.2397, 0.1297, 0.0364], ["O", 0.235, 0.1418, 0.2961], ["O", 0.5016, 0.4368, 0.6231], ["O", 0.705, 0.6048, 0.5506], ["O", 0.9976, 0.0761, 0.0649], ["O", 0.7144, 0.8151, 0.0938], ["O", 0.5688, 0.2362, 0.5341], ["Si", 0.2439, 0.3856, 0.5441], ["O", 0.4917, 0.8821, 0.8344], ["O", 0.9897, 0.7538, 0.9624], ["Zr", 0.6003, 0.9205, 0.9904], ["O", 0.7196, 0.9999, 0.8969], ["O", 0.0637, 0.2723, 0.1829], ["O", 0.7862, 0.5348, 0.1591], ["Zr", 0.521, 0.3982, 0.4407], ["O", 0.9538, 0.3589, 0.9853], ["O", 0.8147, 0.8726, 0.4318], ["Zr", 0.9243, 0.3902, 0.8027], ["O", 0.151, 0.5104, 0.2978]]}, "structure_after_r2scan": {"lattice_angstrom": [[11.006, 0.033, -0.069], [0.033, 11.167, 0.178], [-0.069, 0.178, 11.372]], "sites_fractional": [["Si", 0.5031, 0.379, 0.986], ["O", 0.4534, 0.0379, 0.0074], ["Zr", 0.8569, 0.687, 0.0738], ["O", 0.369, 0.7232, 0.6662], ["Zr", 0.6499, 0.1832, 0.204], ["O", 0.253, 0.6226, 0.1165], ["O", 0.914, 0.9499, 0.2482], ["Zr", 0.0002, 0.8171, 0.3707], ["O", 0.0408, 0.9172, 0.546], ["O", 0.1353, 0.7083, 0.4809], ["O", 0.1706, 0.1191, 0.8143], ["Zr", 0.179, 0.7977, 0.6179], ["O", 0.1394, 0.942, 0.3275], ["O", 0.4134, 0.1004, 0.7411], ["O", 0.5279, 0.2681, 0.0833], ["Zr", 0.4515, 0.9375, 0.649], ["Zr", 0.3246, 0.0287, 0.8795], ["Zr", 0.0384, 0.0872, 0.257], ["Si", 0.152, 0.2154, 0.7073], ["Si", 0.1327, 0.6085, 0.1945], ["O", 0.9174, 0.6583, 0.4809], ["O", 0.6297, 0.738, 0.3271], ["O", 0.6268, 0.019, 0.6587], ["O", 0.6702, 0.0716, 0.371], ["O", 0.0908, 0.7314, 0.2476], ["O", 0.3435, 0.3591, 0.4357], ["O", 0.4279, 0.4956, 0.0262], ["O", 0.6563, 0.2463, 0.7738], ["O", 0.2207, 0.5094, 0.581], ["Si", 0.6692, 0.551, 0.8681], ["O", 0.4655, 0.6069, 0.2243], ["Zr", 0.7801, 0.5921, 0.3574], ["Zr", 0.3726, 0.7284, 0.8478], ["Si", 0.5593, 0.1394, 0.4363], ["O", 0.8579, 0.7333, 0.2585], ["O", 0.0751, 0.1463, 0.6119], ["O", 0.3095, 0.3286, 0.1603], ["Si", 0.4889, 0.6939, 0.3342], ["Si", 0.9856, 0.0542, 0.5468], ["O", 0.4556, 0.048, 0.4806], ["Zr", 0.8598, 0.6291, 0.6579], ["O", 0.9653, 0.1086, 0.4161], ["O", 0.2772, 0.2731, 0.6458], ["Zr", 0.5303, 0.6302, 0.6145], ["O", 0.548, 0.6138, 0.8016], ["O", 0.9077, 0.1969, 0.829], ["O", 0.2067, 0.6629, 0.8741], ["O", 0.2658, 0.8827, 0.7939], ["Zr", 0.7336, 0.8943, 0.5806], ["Zr", 0.2074, 0.328, 0.2963], ["O", 0.393, 0.8019, 0.342], ["O", 0.5637, 0.8142, 0.5742], ["O", 0.4403, 0.7304, 0.0193], ["O", 0.019, 0.5577, 0.1178], ["O", 0.8587, 0.0436, 0.6218], ["Zr", 0.0578, 0.5274, 0.4761], ["O", 0.4742, 0.5956, 0.4454], ["O", 0.7624, 0.5, 0.7682], ["O", 0.7966, 0.2669, 0.1856], ["Zr", 0.7612, 0.1054, 0.7686], ["Zr", 0.3213, 0.9654, 0.365], ["O", 0.7433, 0.646, 0.9407], ["O", 0.666, 0.4534, 0.3591], ["O", 0.5238, 0.2422, 0.331], ["O", 0.1226, 0.3436, 0.472], ["O", 0.0961, 0.327, 0.7752], ["O", 0.0392, 0.7309, 0.723], ["O", 0.6658, 0.0219, 0.1396], ["Zr", 0.9137, 0.4051, 0.172], ["O", 0.9815, 0.5572, 0.8493], ["Si", 0.3971, 0.6137, 0.0991], ["Si", 0.0593, 0.6806, 0.8612], ["O", 0.2924, 0.9254, 0.5491], ["Zr", 0.3616, 0.1577, 0.1354], ["O", 0.9581, 0.4738, 0.6284], ["Zr", 0.0516, 0.1897, 0.9589], ["O", 0.7961, 0.7886, 0.7025], ["O", 0.4341, 0.0325, 0.2426], ["O", 0.925, 0.474, 0.3473], ["Zr", 0.7425, 0.8926, 0.2601], ["O", 0.434, 0.3229, 0.8737], ["O", 0.6341, 0.4328, 0.9472], ["Zr", 0.4924, 0.2716, 0.7162], ["O", 0.2312, 0.1193, 0.0198], ["O", 0.2338, 0.1407, 0.2868], ["O", 0.5006, 0.438, 0.6217], ["O", 0.7036, 0.6094, 0.5537], ["O", 0.9927, 0.0923, 0.0804], ["O", 0.7155, 0.8127, 0.0953], ["O", 0.5755, 0.2377, 0.5398], ["Si", 0.2474, 0.3772, 0.5426], ["O", 0.4874, 0.8815, 0.8365], ["O", 0.9914, 0.7523, 0.9627], ["Zr", 0.5986, 0.9179, 0.9936], ["O", 0.7177, 0.9962, 0.8974], ["O", 0.0464, 0.2799, 0.2285], ["O", 0.7873, 0.5391, 0.1642], ["Zr", 0.5276, 0.4004, 0.4438], ["O", 0.9682, 0.3497, 0.9897], ["O", 0.815, 0.8678, 0.4318], ["Zr", 0.931, 0.3953, 0.807], ["O", 0.1625, 0.5122, 0.3039]]}, "run_times": ["r²SCAN and HSE06 on the channel in our DFT code, 2 runs (3 to 12 atoms): 24 to 45 s each on 16 vCPUs (AMD EPYC, Intel Xeon).", "melt, quench and vibrations of the glass with PET-MAD, 6 runs (102 atoms): 1,764 to 1,959 s each on 4 vCPUs (AMD EPYC).", "r²SCAN relaxation of the glass in our DFT code, 6 runs (102 atoms): 129 to 312 s each on 16 vCPUs (AMD EPYC, Intel Xeon).", "levels of the glass in our DFT code, once with HSE06 and twice with dielectric-dependent PBE0, 6 runs (102 atoms): 191 to 314 s each on 16 vCPUs (AMD EPYC, Intel Xeon).", "melt and quench of the film with PET-MAD, 16 runs (132 atoms): 923 to 4,598 s each on 4 vCPUs (AMD EPYC, Intel Xeon).", "relaxation of the sheet on the film with PET-MAD and D3, 16 runs (168 atoms): 529 to 908 s each on 4 vCPUs (AMD EPYC).", "r²SCAN+rVV10 relaxation of the stack in our DFT code, 16 runs (168 atoms): 75 to 250 s each on 16 vCPUs (AMD EPYC, Intel Xeon)."]}